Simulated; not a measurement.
{"formula": "Sc2CoSi2", "space_group": "C2/m", "property": "magnetic ordering temperature, exchange couplings and magnons", "method": {"name": "r²SCAN linear response, with a classical Monte Carlo", "program": "The DFT code and UppASD 6.0.2"}, "notes": ["The spins are turned slightly, with all the electrons free to relax, and the energy is mapped on E = −Σ J e·e over pairs of unit vectors, so a positive J favours parallel spins.", "The response is on a k-mesh of 675 points, with 112 empty bands and a smearing of 0.1 eV.", "The model leaves out anisotropy, which can hold a collinear order against a small gain.", "The Curie–Weiss temperature is much rougher than an ordering temperature, and can have the wrong sign where couplings compete.", "A coupling's neighbours are the number of such pairs that an atom of its first site has, on average.", "An element's sites are numbered as they come in the structure.", "The remaining notes are on the crystal's structure and ground state.", "r²SCAN puts the magnetic metals Cr, Fe and Co too low in energy beside many of their compounds, so one that has been made can seem unstable, most of all where that element is among its competing phases.", "r²SCAN can give a metal moments that are too large, or that the real one lacks, and can choose the wrong order."], "caution": "Some of these results are doubtful; see the notes after them.", "structure": {"cell": {"a": 9.813, "b": 3.959, "c": 9.433, "beta": 118.87}, "sites": [["Sc", "4i", 0.0011, 0, 0.3285], ["Sc", "4i", 0.1853, 0, 0.1038], ["Co", "4i", 0.2733, 0, 0.6259], ["Si", "4i", 0.3541, 0, 0.4321], ["Si", "4i", 0.4908, 0, 0.1255]], "relaxed_in": "r²SCAN", "starting_structure": "a calculated one from the Materials Project"}, "values": {"curie_temperature_K": null, "mean_field_temperature_K": null, "curie_weiss_temperature_K": 102, "model_keeps_the_order": false, "magnon_bandwidth_meV": null, "mean_spins_within_spheres_μB": {"Co": 0.64}, "chief_couplings": [{"pair": "Co–Co", "distance_Å": 2.95, "neighbours": 2, "J_meV": 15.7}, {"pair": "Co–Co", "distance_Å": 3.96, "neighbours": 2, "J_meV": -1.7}, {"pair": "Co–Co", "distance_Å": 4.7, "neighbours": 1, "J_meV": -1.0}, {"pair": "Co–Co", "distance_Å": 5.29, "neighbours": 4, "J_meV": -0.5}, {"pair": "Co–Co", "distance_Å": 6.15, "neighbours": 2, "J_meV": 1.3}, {"pair": "Co–Co", "distance_Å": 7.16, "neighbours": 2, "J_meV": -0.6}, {"pair": "Co–Co", "distance_Å": 8.5, "neighbours": 4, "J_meV": 0.34}]}, "ground_state": {"method": "r²SCAN", "program": "dft", "energy_above_hull_meV_per_atom": 3, "magnetic_order": "ferrimagnetic", "kind_of_order_is_decided_in_this_method": false}, "notes_on_the_results": {"notes": ["In this calculation it is a metal. The moment on Sc2 (0.20 μB) counts as induced, and not as a spin.", "All of one atom's couplings add up to: Co +26.5 meV. The model fades them out between 7 and 14 Å, and each sum is of the faded ones, though the chief couplings are given whole.", "Cooled in UppASD, the model ends in another collinear order, 3.9 meV per spin below this order. That gain is 22.5% of the cooled state's energy. In that state the Co–Co pairs at 5.29 Å that are parallel in this order have a mean cosine of −1.00, and the Co–Co pairs at 6.15 Å that are parallel in this order have a mean cosine of −1.00.", "In a classical Monte Carlo (UppASD) the cooled state orders at 66 K, against 132 K in mean field. Since that state isn't the collinear order that was calculated, neither of its temperatures is given as a value. Couplings from small turns may not hold so far from the calculated order, so they suggest only that turning some spins would lower it. Moments this small change their size as they turn, which the model leaves out, so the temperatures may be wrong by a factor of two or more.", "The remaining notes are on the crystal's structure and ground state.", "The magnetic order is undecided, since the lowest states are too close to rank with confidence."]}, "run_times": {"this_property": ["r²SCAN single point (10 atoms, 108 k-points, spin-polarised, light settings): 23 s on 4 vCPUs (AMD EPYC).", "r²SCAN single point with exchange couplings (10 atoms, 675 k-points, spin-polarised): 42 min on 16 vCPUs (AMD EPYC).", "UppASD, classical Heisenberg Monte Carlo temperature scan with the model's ground state (2 spins and 142 couplings per cell, supercells of some thousands of spins): 70 s on 16 vCPUs (AMD EPYC).", "Together these used 11 vCPU-hours."]}}